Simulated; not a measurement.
{"formula": "Mg4Sb2N", "space_group": "I4/mmm", "property": "optical response and colour of a metal", "method": {"name": "r²SCAN", "program": "dft", "known_error": "In our tests on 21 metals, its reflectance near 633 nm missed the measured one by 4 percentage points in the median, but by 19 to 28 in copper, TiN and AuAl₂, and in an earlier test by 38 in VN."}, "notes": ["The spectrum is that of independent particles, without local fields or spin–orbit coupling. The free electrons' damping isn't calculated, but taken as 0.1 eV. The transitions between bands are smeared by 0.1 eV, and their lifetimes, which would smooth peaks and dips, are left out.", "A reflectance is a flat surface's at normal incidence, and the colour is that of its mirror reflection in daylight. They and ε are means over polarisations. The film is free-standing and has that mean ε, and the sunlight is AM1.5G. The sphere is far smaller than the wavelength, and a value for a range is a mean over photon energy. The dip is the lowest clear local minimum from 390 to 750 nm, and its place is only rough.", "The lowest plasmon is taken as the first energy at which ε₁ rises through zero with an ε₂ under 2, or under 5 if that zero is sharp. The strongest peak of energy loss can lie far higher. Over 8 eV ε₁ often grazes zero, so the plasmon can be many eV wide, and another zero could have counted. Its energy hasn't been tested against measurement."], "structure": {"cell": {"a": 4.308, "c": 14.584}, "sites": [["Mg", "4c", 0, 0.5, 0], ["Mg", "4e", 0, 0, 0.1476], ["Sb", "4e", 0, 0, 0.3476], ["N", "2a", 0, 0, 0]], "relaxed_in": "r²SCAN", "starting_structure": "a calculated one from the Alexandria database"}, "values": {"unscreened_plasma_energy_of_free_electrons_eV": 3.08, "least_unscreened_plasma_energy_over_polarisations_eV": 2.69, "polarisation_of_plasmon_and_onset": "across c", "lowest_plasmon_eV": 14.86, "interband_onset_eV": null, "reflectance_percent": {"450 nm": 33, "550 nm": 23, "633 nm": 19, "650 nm": 18}, "permittivity_at_633_nm": {"ε1": 4.9, "ε2": 2.8}, "dip_in_reflectance": {"wavelength_nm": 720, "reflectance_percent": 16}, "interband_ε2": {"0.5 eV": 37, "0.75 eV": 29, "1 eV": 10, "1.25 eV": 6.6, "1.5 eV": 3.1, "2 eV": 2.6, "3 eV": 7.4, "5 eV": 14}, "colour_CIELAB": {"L*": 55, "a*": -1, "b*": -14, "C*": 14}, "sunlight_absorbed_by_an_opaque_piece_percent": 60, "daylight_through_a_10_nm_film_percent": 68, "width_of_hyperbolic_range_eV": 0.0, "absorption_of_a_small_sphere_in_water_um2_per_um3": {"400 to 700 nm": 6.9, "700 to 1350 nm": 17}, "mean_interband_ε2_from_800_to_2500_nm": 16}, "ground_state": {"method": "r²SCAN", "program": "dft", "energy_above_hull_meV_per_atom": 80, "magnetic_order": "none"}, "notes_on_the_results": {"notes": ["The free electrons' plasma energy is 3.08 eV (3.3 across c and 2.7 along c). The plasmon is given for light polarised across c, where the crystal conducts best. That polarisation's ε₁ first rises through zero at 1.59 eV, but with an ε₂ of 3.2 that is too damped to count as a plasmon. With such a loss a zero counts only if its width is under a fifth of its energy, and this one's width is 0.35 eV. The lowest zero that is sharp, or has little loss, is the plasmon at 14.86 eV.", "Up to 8 eV, the mean ε₂ of the transitions between bands has a local peak of 18 at 3.7 eV. For light polarised across c, the ε₂ of the transitions between bands is already over 1 at 0.3 eV, the lowest energy that is looked at, so no onset is given. A clear window, in which it stays under 1 just above the plasmon, is looked for only where the plasmon lies under 5 eV.", "Between 0.5 and 5 eV, a small sphere of it in water absorbs with its most prominent peak at 1.46 eV, where its cross-section for each volume is 31 μm² per μm³ and ε is −2.8 + 4.2i for the polarisation that absorbs most. By 5 eV that cross-section has risen further, to 38. The sphere's plasmon needs ε₁ near −3.5 and a small ε₂.", "From 3.81 eV to 4.27 eV, ε₁ is negative for one polarisation and positive for another, and that is the widest of several such stretches. But to count as hyperbolic it has to be larger in size than ε₂ in both, and no such range is 0.05 eV wide. Within that stretch it comes nearest at 4.04 eV, where ε is 3.9 + 16i across c and −1.3 + 14i along c."]}, "run_times": {"this_property": ["r²SCAN single point with independent-particle optics (7 atoms, 400 k-points, 200-point k-mesh for the optics, 78 bands, k·p interpolation between the k-points): 36 s on 4 vCPUs (AMD EPYC)."]}}